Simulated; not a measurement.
{"formula": "La2MgSn8", "space_group": "P4/mmm", "property": "electric field gradients and quadrupole couplings", "method": {"name": "r²SCAN", "program": "dft", "known_error": "In our tests on 74 crystals, 83 quadrupole couplings of various elements lay typically 10% from the measured ones, and within 25% four times in five, though small ones can be far off."}, "notes": ["The gradients are for atoms at rest. Vzz is the tensor's principal value of largest size. A coupling is the size of eQVzz/h, for the isotope's tabulated quadrupole moment Q (Stone, IAEA, INDC(NDS)-0833, 2021). A site's number counts its element's sites in the structure's order.", "Spin–orbit coupling is left out, which can move the gradients at and beside Sn. In our tests it moved some heavy elements' by next to nothing, and Bi's in Bi₂Se₃ by over half.", "The remaining notes are on the crystal's structure and ground state.", "r²SCAN puts grey tin, the reference for Sn, about 0.1 eV per atom too far below white tin, the metal (against the real difference in Mehl et al., arXiv:2010.07168). So a metal's formation energy can be about 0.1 eV too high for each Sn atom, as our fit to measured intermetallics also finds, with a wide scatter. That changes its energy above the hull only where elemental Sn is a competing phase."], "caution": "Some of these results are doubtful; see the notes after them.", "values": {"sites": {"La": {"Vzz_1e21_V_per_m2": 2.51, "asymmetry": 0.0, "Vzz_axis": "along c", "isotope": "139La", "quadrupole_coupling_size_MHz": 12.5, "highest_NQR_line_MHz": 2.68}, "Mg": {"Vzz_1e21_V_per_m2": 0.16, "asymmetry": 0.0, "isotope": "25Mg", "quadrupole_coupling_size_MHz": 0.758, "highest_NQR_line_MHz": 0.227}, "Sn1": {"Vzz_1e21_V_per_m2": 18.3, "asymmetry": 0.17}, "Sn2": {"Vzz_1e21_V_per_m2": 20.3, "asymmetry": 0.0}, "Sn3": {"Vzz_1e21_V_per_m2": 13.9, "asymmetry": 0.04}}}, "structure": {"cell": {"a": 4.737, "c": 13.608}, "sites": [["La", "2g", 0, 0, 0.3254], ["Mg", "1a", 0, 0, 0], ["Sn", "2e", 0, 0.5, 0.5], ["Sn", "2h", 0.5, 0.5, 0.3124], ["Sn", "4i", 0, 0.5, 0.137]], "relaxed_in": "r²SCAN", "starting_structure": "a calculated one from the Alexandria database"}, "ground_state": {"method": "r²SCAN", "program": "dft", "energy_above_hull_meV_per_atom": 69, "magnetic_order": "none"}, "notes_on_the_results": {"notes": ["At Mg, Sn1, Sn2 and Sn3, a coarser mesh of k-points may change the gradient by up to a quarter, or by 0.04 × 10²¹ V/m² where it is small."]}, "run_times": {"this_property": ["r²SCAN single point with electric field gradients (11 atoms, 588 k-points): 9 s on 16 vCPUs (AMD EPYC).", "r²SCAN single point with electric field gradients (11 atoms, 288 k-points): 26 s on 4 vCPUs (AMD EPYC).", "Together these used 4.1 vCPU-minutes."]}}